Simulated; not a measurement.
{"formula": "FeNi15Ge4", "space_group": "P4/mmm", "property": "relaxed structure and formation energy", "method": {"name": "r²SCAN", "program": "dft", "known_error": "On magnetic metals in our tests, it missed measured formation enthalpies by 0.08 eV per atom and volumes by 2% on average. Its competing phases and elements may have used any of our builds. Put on one zero, their energies agreed within 0.13 meV per atom in nine of ten, but about one magnetic run in fifty ended in another state."}, "notes": ["A learned potential took the relaxation's first steps, and DFT finished it. No distortion of lower symmetry was looked for, except any that an order of spins or orbitals brings, so the crystal may be unstable against one.", "The hull is built from a list of measured and predicted phases of these elements, in the same method. Most of those were relaxed by a learned potential and then loosely by DFT, which in a few left the potential's cell as it was.", "In our tests the cohesive energies of 22 transition metals missed by 0.4 eV per atom on average, and a compound carries its elements' errors in proportion.", "The states at the Fermi level are averaged over about 0.1 eV.", "A label such as Ni1 counts that element's sites, in the structure's order.", "The formation energy is relative to ferromagnetic bcc Fe, ferromagnetic fcc Ni and diamond Ge.", "Our list of phases has no other structure of this formula, so none was compared.", "r²SCAN puts the magnetic metals Cr, Fe and Co too low in energy beside many of their compounds, so one that has been made can seem unstable, most of all where that element is among its competing phases. In our tests, the formation energies of CoSb, Co₂P, Zr₂Co, HfCo₂, FeGe, FeSi and Cr₃Si lay about 0.1 to 0.2 eV per atom above measured ones, but those of Pt's alloys with Cr or Fe (CrPt₃, FePt, FePt₃ and Fe₃Pt) lay about as far below.", "r²SCAN can give a metal moments that are too large, or that the real one lacks, and can choose the wrong order."], "caution": "Some of these results are doubtful; see the notes after them.", "structure": {"cell": {"a": 3.533, "c": 17.628}, "sites": [["Fe", "1a", 0, 0, 0], ["Ni", "1c", 0.5, 0.5, 0], ["Ni", "2e", 0, 0.5, 0.5], ["Ni", "2h", 0.5, 0.5, 0.1997], ["Ni", "2h", 0.5, 0.5, 0.3998], ["Ni", "4i", 0, 0.5, 0.0982], ["Ni", "4i", 0, 0.5, 0.2995], ["Ge", "2g", 0, 0, 0.1995], ["Ge", "2g", 0, 0, 0.3998]], "relaxed_in": "r²SCAN", "before_relaxation": {"source": "a calculated one from the Alexandria database", "space_group": "P4/mmm", "cell": {"a": 3.574, "c": 17.819}, "sites": [["Fe", "1a", 0, 0, 0], ["Ni", "1c", 0.5, 0.5, 0], ["Ni", "2e", 0, 0.5, 0.5], ["Ni", "2h", 0.5, 0.5, 0.1994], ["Ni", "2h", 0.5, 0.5, 0.3997], ["Ni", "4i", 0, 0.5, 0.0977], ["Ni", "4i", 0, 0.5, 0.2992], ["Ge", "2g", 0, 0, 0.1984], ["Ge", "2g", 0, 0, 0.3996]]}}, "values": {"formation_energy_eV_per_atom": -0.214, "energy_above_hull_meV_per_atom": 7, "cohesive_energy_eV_per_atom": 4.71, "band_gap_eV": 0.0, "states_at_fermi_level_per_eV_per_atom": 0.46, "unenhanced_sommerfeld_coefficient_mJ_per_K2_per_mol_of_atoms": 1.09, "density_g_per_cm3": 9.26, "volume_Å3_per_atom": 11.0, "magnetic_order": "ferromagnetic", "kind_of_order_is_decided_in_this_method": false, "net_moment_μB_per_formula_unit": 6.65, "dimensions_of_bonding": 3, "is_polar": false, "nearest_neighbours_Å": {"Fe–Ni": 2.47, "Ni–Ni": 2.47, "Ni–Ge": 2.5}, "neighbours": {"Fe": "12 Ni (8 at 2.47 and 4 at 2.50 Å) [cuboctahedron]", "Ni1": "8 Ni at 2.47 Å and 4 Fe at 2.50 Å [cuboctahedron]", "Ni2, Ni3, Ni4 and Ni6": "8 Ni at 2.49 to 2.51 Å and 4 Ge at 2.50 Å [cuboctahedron]", "Ni5": "2 Fe at 2.47 Å, 8 Ni (2 at 2.47, 4 at 2.50 and 2 at 2.51 Å) and 2 Ge at 2.51 Å [cuboctahedron]", "Ge1 and Ge2": "12 Ni at 2.50 to 2.51 Å [cuboctahedron]"}, "shortest_distances_of_other_pairs_Å": {"Fe–Ge": 3.52, "Ge–Ge": 3.53, "Fe–Fe": 3.53}, "lowest_mixture_of_other_formulas": [{"formula": "Ni3Ge", "space_group": "Pm-3m", "share_of_atoms": 0.8, "formation_energy_eV_per_atom": -0.244, "structure_is_from": "the Materials Project"}, {"formula": "FeNi3", "space_group": "Pm-3m", "share_of_atoms": 0.2, "formation_energy_eV_per_atom": -0.13, "structure_is_from": "the Materials Project"}], "energy_above_that_mixture_meV_per_atom": 7}, "notes_on_the_results": {"notes": ["The relaxed crystal is itself among the listed phases, one from Alexandria.", "The magnetic order is undecided, since the lowest states are too close to rank with confidence."]}, "run_times": {"relaxation_and_ground_state": ["The learned potential PET-OMat, first guess at the structure, which DFT may not use (20 atoms): 9 s on 4 vCPUs (Intel Xeon).", "r²SCAN single point, 2 runs (20 atoms): 43 s (256 k-points, light settings) and 55 s (50 k-points, spin-polarised) on 4 vCPUs (Intel Xeon).", "r²SCAN single point, 12 runs (spin-polarised): from 19 s (20 atoms, 256 k-points, light settings) to 3.6 min (40 atoms, 484 k-points) on 16 vCPUs, summing to 16 min.", "r²SCAN relaxation (20 atoms, 256 k-points, spin-polarised, 6 steps): 33 s on 16 vCPUs (AMD EPYC).", "r²SCAN single point with band energies (20 atoms, 968 k-points, bands at 130 k-points, spin-polarised): 50 s on 16 vCPUs (AMD EPYC).", "Together these used 4.8 vCPU-hours."]}}